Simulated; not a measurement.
{"formula": "BaRh2Ge4S6", "space_group": "Pbca", "property": "Bader charges", "method": {"name": "r²SCAN, with Bader's analysis of the density", "program": "our DFT code", "known_error": "In our tests on over 100 crystals, our DFT code's and VASP's mean charges of an element differed by 0.01 e in the median, and by about 0.3 e at most, in perchlorates, where our DFT code's match a calculation with all the electrons."}, "notes": ["Sites are numbered by element in the order of the structure's list, and are given only where an element's atoms differ by 0.05 e or more.", "A Bader charge is not an oxidation state: in a salt it's usually smaller, and in an alloy it also counts how the atoms share the space.", "Our own script averages the atoms' charges, and gives any maximum of the density on a bond between two like atoms of a non-metal or metalloid to those atoms.", "The remaining notes are on the crystal's structure and ground state.", "The gap in r²SCAN is typically 20 to 30% too narrow, by our tests."], "values": {"mean_charges_e": {"Ba": 1.51, "Rh": -0.06, "Ge": 0.92, "S": -0.85}, "charges_of_unlike_sites_e": {"Ge1": 1.01, "Ge2": 0.83, "S1": -1.04, "S2": -0.85, "S3": -0.64}, "mean_basin_volumes_Å3": {"Ba": 25.9, "Rh": 16.8, "Ge": 14.7, "S": 23.7}}, "structure": {"cell": {"a": 5.93, "b": 29.333, "c": 5.989}, "sites": [["Ba", "4a", 0, 0, 0], ["Rh", "8c", 0.0126, 0.2005, 0.4953], ["Ge", "8c", 0.0815, 0.6234, 0.9187], ["Ge", "8c", 0.1101, 0.6841, 0.3799], ["S", "8c", 0.0041, 0.5516, 0.0044], ["S", "8c", 0.0119, 0.1135, 0.9625], ["S", "8c", 0.1258, 0.2233, 0.8813]], "relaxed_in": "r²SCAN", "starting_structure": "a measured one from the Crystallography Open Database"}, "ground_state": {"method": "r²SCAN", "program": "our DFT code", "energy_above_hull_meV_per_atom": 13, "magnetic_order": "none"}, "run_times": {"this_property": ["Our DFT code, r²SCAN single point with Bader charges (52 atoms, 40 k-points): 54 s on 16 vCPUs (AMD EPYC)."]}}